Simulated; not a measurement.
{"formula": "Fe2Al3Si", "space_group": "Fd-3m", "property": "Raman spectrum", "method": {"name": "harmonic modes at Γ, from force constants by displacements in r²SCAN", "program": "The DFT code, with our own scripts for the modes and their symmetries", "known_error": "In our tests on 8 metals, half of 23 measured Raman lines were met within 2.1%, but three were 13 to 15% off."}, "notes": ["The lines' areas aren't calculated.", "Scattering by magnons is left out.", "The k-points can move a metal's low modes far: in our tests a denser mesh raised one by half in one metal, and made a large imaginary one real in another.", "The remaining notes are on the crystal's structure and ground state.", "r²SCAN puts the magnetic metals Cr, Fe and Co too low in energy beside many of their compounds, so one that has been made can seem unstable, most of all where that element is among its competing phases.", "r²SCAN can give a metal moments that are too large, or that the real one lacks, and can choose the wrong order."], "caution": "Some of these results are doubtful; see the notes after them.", "structure": {"origin_choice": 2, "cell": {"a": 10.727}, "sites": [["Fe", "32e", 0.2148, 0.2148, 0.2148], ["Al", "48f", 0.4232, 0.125, 0.125], ["Si", "16c", 0, 0, 0]], "relaxed_in": "r²SCAN", "starting_structure": "a calculated one from the Materials Project"}, "values": {"lines_allowed_by_symmetry": 9, "strongest_line_cm-1": null, "strongest_line_percent_of_area": null, "strongest_line_efficiency_1e-9_per_cm_per_sr": null, "total_efficiency_1e-9_per_cm_per_sr": null, "lines": [{"frequency_cm-1": 191, "symmetry": "T2g", "kinetic_energy_and_motion": "Fe 89%"}, {"frequency_cm-1": 201, "symmetry": "Eg", "kinetic_energy_and_motion": "Al 51%, Fe 49%"}, {"frequency_cm-1": 241, "symmetry": "T2g", "kinetic_energy_and_motion": "Al 96%"}, {"frequency_cm-1": 261, "symmetry": "Eg", "kinetic_energy_and_motion": "Fe 51%, Al 49%"}, {"frequency_cm-1": 273, "symmetry": "A1g", "kinetic_energy_and_motion": "Al 57%, Fe 43%"}, {"frequency_cm-1": 290, "symmetry": "T2g", "kinetic_energy_and_motion": "Fe 87%"}, {"frequency_cm-1": 294, "symmetry": "A1g", "kinetic_energy_and_motion": "Fe 57%, Al 43%"}, {"frequency_cm-1": 309, "symmetry": "T2g", "kinetic_energy_and_motion": "Al 86%"}, {"frequency_cm-1": 371, "symmetry": "T2g", "kinetic_energy_and_motion": "Al 93%"}], "optical_modes_by_where_symmetry_allows_them": {"Raman": "2A1g + 2Eg + 5T2g", "infrared": "6T1u", "neither Raman nor infrared": "3A2u + 3Eu + 3T1g + 4T2u"}}, "ground_state": {"method": "r²SCAN", "program": "dft", "energy_above_hull_meV_per_atom": 8, "magnetic_order": "antiferromagnetic"}, "notes_on_the_results": {"notes": ["In r²SCAN the crystal has no gap, so any laser would be in resonance.", "A separate calculation of its harmonic spectrum, by frozen waves, found no imaginary mode at its own wavevectors."]}, "run_times": {"this_property": ["r²SCAN finite-difference Γ-point phonons with their ground state (24 atoms, 7×7×7 k-mesh, spin-polarised): 18 min on 16 vCPUs (AMD EPYC)."]}}